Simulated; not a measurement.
{"formula": "CuInTe2", "space_group": "I-42d", "property": "electric field gradients and quadrupole couplings", "method": {"name": "r²SCAN+rVV10", "program": "dft", "known_error": "In our tests on 74 crystals, 83 quadrupole couplings of various elements lay typically 10% from the measured ones, and within 25% four times in five, though small ones can be far off."}, "notes": ["The gradients are for atoms at rest. Vzz is the tensor's principal value of largest size. A coupling is the size of eQVzz/h, for the isotope's tabulated quadrupole moment Q (Stone, IAEA, INDC(NDS)-0833, 2021).", "Spin–orbit coupling is left out, which can move the gradients at and beside In and Te. In our tests it moved some heavy elements' by next to nothing, and Bi's in Bi₂Se₃ by over half.", "The remaining notes are on the crystal's structure and ground state.", "The ground state's two gaps alone don't show whether spin–orbit coupling has inverted the bands.", "r²SCAN+rVV10 puts Cu's and Ag's filled d levels too high, so such a compound's gap is typically 0.6 to 1.1 eV too narrow, and can close.", "With spin–orbit coupling a gap in r²SCAN+rVV10 is usually too narrow, unless the bands are inverted, so it needn't be nearer the real one than the gap without."], "structure": {"cell": {"a": 6.199, "c": 12.415}, "sites": [["Cu", "4a", 0, 0, 0], ["In", "4b", 0, 0, 0.5], ["Te", "8d", 0.2156, 0.25, 0.125]], "relaxed_in": "r²SCAN+rVV10", "starting_structure": "a measured one from the Crystallography Open Database"}, "values": {"sites": {"Cu": {"Vzz_1e21_V_per_m2": 0.106, "asymmetry": 0.0, "Vzz_axis": "along c", "isotope": "63Cu", "quadrupole_coupling_size_MHz": 0.564, "highest_NQR_line_MHz": 0.282}, "In": {"Vzz_1e21_V_per_m2": 0.73, "asymmetry": 0.0, "isotope": "115In", "quadrupole_coupling_size_MHz": 13.7, "highest_NQR_line_MHz": 2.28}, "Te": {"Vzz_1e21_V_per_m2": -24.6, "asymmetry": 0.55}}}, "ground_state": {"method": "r²SCAN+rVV10", "program": "dft", "energy_above_hull_meV_per_atom": 0, "magnetic_order": "none"}, "notes_on_the_results": {"notes": ["By Löwdin's projections, Cu's d orbitals hold 9.84 electrons, and dxy + dx²−y² − (dxz + dyz)/2 − dz² is +0.01, with z along the axis of Vzz. These counts move charge from anions to cations, so they compare only between sites with like neighbours, and to about 0.03 electron. A positive imbalance makes Vzz more positive, but uneven p orbitals, which aren't counted, often outweigh it."]}, "run_times": {"this_property": ["r²SCAN+rVV10 single point with electric field gradients (8 atoms, 144 k-points): 20 s on 4 vCPUs (AMD EPYC).", "r²SCAN+rVV10 single point (8 atoms, 144 k-points): 22 s on 4 vCPUs (AMD EPYC).", "Together these used 2.8 vCPU-minutes."]}}